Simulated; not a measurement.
{"formula": "Al2TiI2Br6", "space_group": "C2/m", "property": "effective masses", "method": {"name": "r²SCAN+U+rVV10 without spin–orbit coupling or phonons, as the bare bands' conductivity masses, averaged over each edge's carriers at 300 K", "program": "The DFT code and BoltzTraP2 26.3.1"}, "notes": ["A carrier's mass is the harmonic mean over directions.", "The distance to the next band is the least at one k-point, among the states within 0.1 eV of the edge.", "The moments are held in their order, which a real crystal may have lost at 300 K. Another order, even of nearly the same energy, can halve or double a heavy mass.", "Values are capped at 50 mₑ. A heavier mass is only rough, and the interpolation's noise can make it far too light.", "These masses can depend strongly on the U, and with the same U two codes differed by a quarter in one of our tests. Real carriers in such a crystal may hop as small polarons, which are left out.", "The remaining notes are on the crystal's structure and ground state.", "In our tests on five chlorides and bromides, the gap in r²SCAN with a U was up to 1.5 eV too narrow.", "r²SCAN+U+rVV10 can choose the wrong magnetic order, or give one to a crystal that really has none."], "caution": "Some of these results are doubtful; see the notes after them.", "structure": {"cell": {"a": 13.709, "b": 8.237, "c": 6.617, "beta": 92.66}, "sites": [["Al", "4i", 0.1736, 0, 0.6354], ["Ti", "2a", 0, 0, 0], ["I", "4i", 0.1817, 0, 0.2505], ["Br", "4i", 0.3314, 0, 0.7547], ["Br", "8j", 0.083, 0.2197, 0.7519]], "relaxed_in": "r²SCAN+U+rVV10 (U = 1.4 eV on Ti)", "starting_structure": "a calculated one from the Open Quantum Materials Database"}, "values": {"electron_mass_mₑ": 41, "electron_masses_by_direction_mₑ": {"at 16° from [101]": 19, "along b": "over 50", "at 23° from [10−1]": "over 50"}, "electron_density_of_states_mass_mₑ": 11, "effective_density_of_conduction_states_at_300_K_per_cm3": 9.1e+20, "distance_to_the_next_conduction_band_of_its_spin_eV": 0.5, "hole_mass_mₑ": "over 50", "hole_masses_by_direction_mₑ": {"at 27° from [10−1]": 26, "along b": "over 50", "at 12° from [101]": "over 50"}, "hole_density_of_states_mass_mₑ": 14, "effective_density_of_valence_states_at_300_K_per_cm3": 1.3e+21, "distance_to_the_next_valence_band_of_its_spin_eV": 0.1}, "ground_state": {"method": "r²SCAN+U+rVV10", "program": "dft", "energy_above_hull_meV_per_atom": 11, "magnetic_order": "antiferromagnetic"}, "notes_on_the_results": {"notes": ["Electrons: 18.7 mₑ at 16° from [101], 81 along b and 140 at 23° from [10−1], with a harmonic mean of 41.2. Their density-of-states mass, with all bands and valleys, is 10.9 mₑ. At the edge's own wavevector, the next band of its spin lies 0.50 eV higher. Among the states within 0.1 eV of the edge, that vertical distance is no smaller.", "Holes: 26.4 mₑ at 27° from [10−1], 170 along b and 180 at 12° from [101], with a harmonic mean of 61. Their density-of-states mass, with all bands and valleys, is 13.6 mₑ. At the edge's own wavevector, the next band of its spin lies 0.16 eV lower. Among the states within 0.1 eV of the edge, that vertical distance falls to about 0.10 eV.", "The magnetic cell is twice as large as the crystal's primitive cell. That folds the bands, so the next band can be the same one, brought from another wavevector.", "The remaining notes are on the crystal's structure and ground state.", "The crystal's relaxation moved far from the starting structure."], "on_the_method": {"known_error": "We have no test on magnets or on bands as narrow as its electrons' and holes', whose masses depend strongly on the functional and the U, and whose real carriers often hop as small polarons."}}, "run_times": {"this_property": ["r²SCAN+U+rVV10 single point with band energies, 4 runs (22 atoms, 48 k-points, spin-polarised): from 35 s (bands at 24 k-points) to 2.7 min (bands at 320 k-points) on 16 vCPUs (Intel Xeon), summing to 6.7 min.", "BoltzTraP2, band interpolation and Boltzmann transport (22 atoms, 6 bands, 72 irreducible k-points): 2 s on 4 vCPUs (Intel Xeon).", "Together these used 1.8 vCPU-hours."]}}